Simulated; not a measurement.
{"formula": "NaYbCl4", "space_group": "P2/c", "property": "relaxed structure and formation energy", "method": {"name": "r²SCAN+rVV10", "program": "our DFT code", "known_error": "On compounds with a large volume per atom in our tests, it missed measured formation enthalpies by 0.06 eV per atom and volumes by 1.7% on average. Its competing phases and elements may have used any of our builds. Put on one zero, their energies agreed within 0.13 meV per atom in nine of ten, but about one magnetic run in fifty ended in another state."}, "notes": ["A learned potential took the relaxation's first steps, and DFT finished it. No distortion of lower symmetry was looked for, except any that an order of spins or orbitals brings, so the crystal may be unstable against one.", "The values with spin–orbit coupling rest on a further run, with no atom moved and the spins started along c. All the others leave it out. In our tests on six compounds, our DFT code and VASP differed by 0.01 eV per atom on average in the coupling's effect on the formation energy.", "The hull is built from a list of measured and predicted phases of these elements, in the same method. Most of those were relaxed by a learned potential and then loosely by DFT, which in a few left the potential's cell as it was.", "A label such as Cl1 counts that element's sites, in the structure's order.", "The formation energy is relative to bcc Na, fcc Yb and Cl₂ molecules.", "r²SCAN binds trivalent Yb too weakly, by about 0.6 eV for each Yb atom beyond its usual error, and divalent YbCl₂ by 0.4, in our tests against measurement. It also puts Yb's filled 4f levels too high, which narrows the gap of a compound of divalent Yb or closes it.", "Its gap is called direct or indirect in the zone of the magnetic cell, which is twice as large as the crystal's primitive cell and folds its bands.", "Beside the open 4f shell of trivalent Ce, Eu or Yb, the gap in r²SCAN+rVV10 usually opens at the 4f levels, and was 4 to 8 times too narrow in our tests on five oxides.", "r²SCAN+rVV10 can choose the wrong magnetic order, or give one to a crystal that really has none."], "caution": "Some of these results are doubtful; see the notes after them.", "values": {"formation_energy_eV_per_atom": -2.32, "energy_above_hull_meV_per_atom": 0, "cohesive_energy_eV_per_atom": 3.76, "band_gap_eV": 0.57, "gap_is_direct": false, "least_direct_gap_eV": 0.6, "density_g_per_cm3": 3.59, "volume_Å3_per_atom": 26.03, "magnetic_order": "antiferromagnetic", "kind_of_order_is_decided_in_this_method": false, "net_moment_μB_per_formula_unit": 0.0, "formation_energy_with_spin_orbit_eV_per_atom": -2.337, "band_gap_with_spin_orbit_eV": 0.57, "dimensions_of_bonding": 3, "is_polar": false, "nearest_neighbours_Å": {"Yb–Cl": 2.52, "Na–Cl": 2.72}, "neighbours": {"Na": "6 Cl (2 at 2.72, 2 at 2.76 and 2 at 2.82 Å) [NaCl₆ octahedron, angles 86 to 95°]", "Yb": "6 Cl (2 at 2.52, 2 at 2.63 and 2 at 2.68 Å) [YbCl₆ octahedron, angles 80 to 95°]", "Cl1": "1 Yb at 2.52 Å and 2 Na at 2.72 and 2.76 Å", "Cl2": "2 Yb at 2.63 and 2.68 Å and 1 Na at 2.82 Å"}, "shortest_distances_of_other_pairs_Å": {"Na–Na": 3.99}, "lowest_mixture_of_other_formulas": [{"formula": "Na3YbCl6", "space_group": "R3", "share_of_atoms": 0.556, "formation_energy_eV_per_atom": -2.255, "structure_is_by_analogy": true}, {"formula": "YbCl3", "space_group": "C2/m", "share_of_atoms": 0.444, "formation_energy_eV_per_atom": -2.401, "structure_is_by_analogy": true}], "energy_above_that_mixture_meV_per_atom": 0}, "structure": {"cell": {"a": 6.115, "b": 7.608, "c": 6.719, "beta": 91.77}, "sites": [["Na", "2e", 0, 0.1414, 0.25], ["Yb", "2f", 0.5, 0.6507, 0.25], ["Cl", "4g", 0.2483, 0.1239, 0.5919], ["Cl", "4g", 0.2695, 0.393, 0.07]], "relaxed_in": "r²SCAN+rVV10", "before_relaxation": {"source": "a guess, made by putting other elements into another crystal's structure, and relaxing or resizing it with learned potentials", "space_group": "P2/c", "cell": {"a": 6.28, "b": 7.591, "c": 6.697, "beta": 92.57}, "sites": [["Na", "2e", 0, 0.1436, 0.25], ["Yb", "2f", 0.5, 0.6522, 0.25], ["Cl", "4g", 0.2485, 0.1236, 0.5929], ["Cl", "4g", 0.2744, 0.393, 0.0673]]}}, "notes_on_the_results": {"notes": ["Through its 6 Cl, Na shares edges with 2 Na, and corners with 8 Yb. Through its 6 Cl, Yb shares edges with 2 Yb, and corners with 8 Na.", "Another structure of this formula, one built by analogy with a form of NaHoCl₄, in space group P-1, lies 1 meV per atom below the crystal, which counts as a tie, and its volume is about 9% smaller.", "The relaxed crystal is itself among the listed phases, one built by analogy with a form of NaErCl₄.", "The magnetic order is undecided, since the states that were compared may fill their orbitals differently.", "Against the structure on which the magnetic orders were first compared, the lowest one's relaxation strains the crystal by up to 2.0% and shifts atoms by up to 0.04 Å."]}, "run_times": {"relaxation_and_ground_state": ["The learned potential PET-MAD, first guess at the structure, which DFT may not use (12 atoms): 10 s on 4 vCPUs (AMD EPYC).", "Our DFT code, r²SCAN+rVV10 single point, 2 runs (12 atoms): 11 s (48 k-points, light settings) and 45 s (36 k-points, spin-polarised) on 4 vCPUs (Intel Xeon).", "Our DFT code, r²SCAN+rVV10 single point, 18 runs (spin-polarised): from 7 s (24 atoms, 24 k-points, light settings) to 88 s (24 atoms, 64 k-points) on 16 vCPUs, summing to 6.0 min.", "Our DFT code, r²SCAN+rVV10 relaxation, 2 runs (spin-polarised): 58 s (12 atoms, 54 k-points, 7 steps) and 72 s (24 atoms, 36 k-points, 6 steps) on 16 vCPUs (Intel Xeon).", "Our DFT code, r²SCAN+rVV10 single point with band energies, 3 runs (24 atoms, spin-polarised): from 39 s (24 k-points, bands at 15 k-points) to 1.9 min (64 k-points, bands at 67 k-points) on 16 vCPUs (Intel Xeon), summing to 4.4 min.", "Our DFT code, r²SCAN+rVV10+SOC single point with band energies (24 atoms, 24 k-points, bands at 15 k-points): 2.8 min on 16 vCPUs (Intel Xeon).", "Together these used 4.2 vCPU-hours."]}}